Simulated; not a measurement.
{"formula": "(NH4)2Mg3(SO4)3(OH)2·2H2O", "space_group": "Cmc2_1", "property": "point defect", "of": {"defect": "C on N's site"}, "method": {"name": "r²SCAN+rVV10 supercell at one k-point, searched from several starting structures in PBEsol, corrected for its size, and set against HSE06's band edges", "program": "VASP 6.6.1, with our DFT code for the band edges and the permittivity, and pydefect 0.10.1 for the correction", "known_error": "Twenty-four acceptors' levels were 0.26 eV from measured ones on average, and mostly too deep; formation energies were 0.5 eV off for Schottky and Frenkel pairs, nearly all in halides, and a like calculation of neutral oxygen vacancies was 0.8 eV off."}, "notes": ["Charges from +1 to −1 were calculated, in a supercell of 152 atoms whose images lie 9.7 Å apart. There, at one mean-value k-point, away from Γ, VASP relaxed eight defect structures with PBEsol, and then, with r²SCAN+rVV10, the best at each charge that the defect held. A relaxation stops, often at its first step in the second functional, once it is predicted to gain under 4 meV more in the first or 8 meV in the second, and that gain is counted. One that runs out of steps may have up to 50 meV left. The size correction (after Kumagai and Oba) uses a static permittivity of 5.7 to 8.6 by axis.", "Only the nearest neighbours are listed, so longer bonds may be left out.", "The remaining notes are on the crystal's structure and ground state.", "The gap in r²SCAN+rVV10 is typically 20 to 30% too narrow, by our tests."], "caution": "Some of these results are doubtful; see the notes after them.", "structure": {"cell": {"a": 17.955, "b": 7.447, "c": 9.773}, "sites": [["N", "8b", 0.1943, 0.0357, 0.0023], ["H", "4a", 0, 0.1958, 0.5068], ["H", "4a", 0, 0.473, 0.7565], ["H", "8b", 0.084, 0.1664, 0.7125], ["H", "8b", 0.1631, 0.2575, 0.7113], ["H", "8b", 0.1571, 0.0532, 0.5458], ["H", "8b", 0.219, 0.0207, 0.4177], ["H", "8b", 0.1677, 0.1528, 0.9777], ["H", "8b", 0.2354, 0.059, 0.0731], ["Mg", "4a", 0, 0.1984, 0.26], ["Mg", "8b", 0.085, 0.4602, 0.5432], ["S", "4a", 0, 0.1879, 0.939], ["S", "8b", 0.1725, 0.2994, 0.2694], ["O", "4a", 0, 0.0772, 0.8125], ["O", "4a", 0, 0.0707, 0.0606], ["O", "4a", 0, 0.3074, 0.4555], ["O", "4a", 0, 0.4531, 0.1753], ["O", "8b", 0.0672, 0.3026, 0.9363], ["O", "8b", 0.1136, 0.1605, 0.2592], ["O", "8b", 0.1189, 0.2325, 0.6549], ["O", "8b", 0.1605, 0.4091, 0.3931], ["O", "8b", 0.1711, 0.413, 0.1447], ["O", "8b", 0.2455, 0.209, 0.279]], "relaxed_in": "r²SCAN+rVV10", "starting_structure": "a measured one from the Crystallography Open Database"}, "values": {"stable_charges": null, "transition_levels": null, "formation_energy_with_fermi_level_at_valence_band_top_eV": null, "formation_energy_with_fermi_level_in_mid_gap_eV": null}, "ground_state": {"method": "r²SCAN+rVV10", "program": "our DFT code", "energy_above_hull_meV_per_atom": 0, "magnetic_order": "none"}, "notes_on_the_results": {"notes": ["The band edges are HSE06's, by our DFT code, 7.2 eV apart. Aligned by the mean electrostatic potential, HSE06's valence-band top lies 0.84 eV below r²SCAN+rVV10's, and its conduction-band bottom 0.48 eV above r²SCAN+rVV10's, whose gap is 5.91 eV with the supercell's settings. Unless it is said below, a deep level stays put while those edges move, so its depth changes by that edge's shift.", "The defect's levels aren't settled, since at a charge of +1 and 0 a run didn't finish or didn't settle.", "The study goes on without counting those runs of the defect, so none of the numbers below is settled. That leaves no calculated state at a charge of +1, though one there may be stable. It may lie far lower, so any formation energy below may be far too high, and any charge beyond those that were calculated is a guess. As the Fermi level rises through the gap, the defect's charge goes from 0 to −1. (0/−1) lies 1.90 eV above the valence-band top and 5.33 eV below the conduction-band bottom: its hole traps itself on and around one C (one with 4 H neighbours). That comes from the closed shell's own orbital, counted from the band edge, which avoids the self-interaction that spreads such a carrier. This level moves with that edge, so HSE06's shift is no part of its depth.", "At a charge of −1, it has 4 H at 1.09 Å, where N had 4 H at 1.03 Å, and lies 0.4 Å off the site. At a charge of 0 the defect has the trapped hole. 55% of its orbital is on one C, with 23% on one O and 11% on one H nearby. The C's 4 bonds to H, of 1.09 Å, change by between −0.01 and +0.38 Å. The C moves 0.23 Å relative to those neighbours. A bond forms between one H and one O, which close from 1.77 to 1.22 Å.", "Formation energy, not settled: 1.85 eV with the Fermi level in mid-gap (3.56 eV at the valence-band top and −1.77 eV at the conduction-band bottom), with chemical potentials, counted from the elements at 0 K, of −0.29 eV for C and −0.55 eV for N, in equilibrium with elemental S, solid Mg(OH)₂ from the Materials Project, solid MgSO₄·H₂O from the Materials Project, solid MgCO₃ from the Materials Project and solid MgSO₄·7H₂O from the Materials Project. By these energies the crystal can't form from H₂, N₂ and O₂ at 1000 K and 1 bar (−0.71 eV for H, −1.03 eV for N and −1.10 eV for O), so the growth that needs the least of those gases is taken, whether or not it is the best. Where the energy is below zero, the defect would form until it had moved the Fermi level.", "At a charge of 0 the defect can capture an electron from the conduction-band bottom, which frees 5.33 eV. Its luminescence isn't settled, since its levels aren't, so these numbers are only for information. The atoms then move, by 3.5 amu^½ Å in mass-weighted distance, and give 3.97 eV to phonons, so the emission peaks at 1.35 eV. Of that relaxation, 0.46 eV is the correction for the cell's size, mostly for the ions' polarisation beyond it. The motion and its forces are only those within the cell. By the forces that set off that motion, the phonons' mean energy is 132 meV, and so the Huang–Rhys factor is 30. That makes the band 1.70 eV wide at half its height in the cold, and 1.71 eV at 300 K. The two states' parabolas cross 0.12 eV up, which is the classical barrier to capture without light. Any error in HSE06's gap passes into these energies.", "At a charge of +1 and 0 at least one starting structure didn't settle, or rearranged the whole cell, and is left out."]}, "run_times": {"this_property": ["Our DFT code, r²SCAN single point, 2 runs (76 atoms): 16 s (3×3×3 k-mesh) and 31 s (72 k-points) on 16 vCPUs (AMD EPYC).", "Our DFT code, r²SCAN single point with band energies, 4 runs (76 atoms): from 21 s (3×3×3 k-mesh, bands at 10 k-points) to 41 s (3×3×3 k-mesh, bands at 34 k-points) on 16 vCPUs, summing to 2.0 min.", "Our DFT code, HSE06 single point with band energies (76 atoms, 12 k-points, bands at 1 k-point): 2.6 min on 32 vCPUs (Intel Xeon).", "Our DFT code, r²SCAN DFPT Γ-point phonons, permittivity and Born charges with their ground state (76 atoms, 3×3×3 k-mesh, further k-points of its own for the field's response): 18 min on 16 vCPUs (Intel Xeon).", "pydefect, finite-size charge corrections, 14 runs: 2 to 14 s each on 4 vCPUs, summing to 51 s.", "Its runs, timed or not, include those on the perfect crystal, and any on an element, but not those behind its hull of competing phases."]}}